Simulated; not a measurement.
{"formula": "Rb2K3InPb8", "space_group": "R-3m", "property": "Bader charges", "method": {"name": "r²SCAN, with Bader's analysis of the density", "program": "our DFT code", "known_error": "In our tests on over 100 crystals, our DFT code's and VASP's mean charges of an element differed by 0.01 e in the median, and by about 0.3 e at most, in perchlorates, where our DFT code's match a calculation with all the electrons."}, "notes": ["Sites are numbered by element in the order of the structure's list, and are given only where an element's atoms differ by 0.05 e or more.", "A Bader charge is not an oxidation state: in a salt it's usually smaller, and in an alloy it also counts how the atoms share the space.", "Our own script averages the atoms' charges, and gives any maximum of the density on a bond between two like atoms of a non-metal or metalloid to those atoms.", "The values leave out spin–orbit coupling.", "The remaining notes are on the crystal's structure and ground state.", "The ground state's two gaps alone don't show whether spin–orbit coupling has inverted the bands.", "Without spin–orbit coupling, the gap in r²SCAN of a compound of Pb, Bi or Po can be far wider than the real one, as it is in PbTe and Bi₂Te₃."], "values": {"mean_charges_e": {"Rb": 0.72, "K": 0.77, "In": -0.06, "Pb": -0.46}, "charges_of_unlike_sites_e": {"Pb1": -0.58, "Pb2": -0.42}, "mean_basin_volumes_Å3": {"Rb": 32.1, "K": 26.2, "In": 31.9, "Pb": 46.6}}, "structure": {"cell": {"a": 7.018, "c": 38.534}, "sites": [["Rb", "6c", 0, 0, 0.2799], ["K", "3a", 0, 0, 0], ["K", "6c", 0, 0, 0.181], ["In", "3b", 0, 0, 0.5], ["Pb", "6c", 0, 0, 0.3746], ["Pb", "18h", 0.1589, 0.8411, 0.5639]], "relaxed_in": "r²SCAN", "starting_structure": "a calculated one, made by putting other elements into a structure from the Materials Project or the Crystallography Open Database and relaxing it with the learned potential PET-OMat"}, "ground_state": {"method": "r²SCAN", "program": "our DFT code", "energy_above_hull_meV_per_atom": 5, "magnetic_order": "none"}, "run_times": {"this_property": ["Our DFT code, r²SCAN single point with Bader charges (14 atoms, 81 k-points): 33 s on 4 vCPUs (Intel Xeon)."]}}